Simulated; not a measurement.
{"material": "Fd-3m HfMo₂(100) on P6₃/mmc Tb(10-10)", "family": "joints between two conductors", "design": {"substrate": "Tb", "film": "HfMo2", "fit": 1}, "method": "One abrupt interface between two stoichiometric slabs in vacuum, at 0 K, with the film strained to the substrate. Indices are on the axes of each space group's standard setting. Each crystal was relaxed beforehand in r²SCAN+rVV10 in VASP. The learned potential PET-MAD ranked its faces and endings, and with D3 chose the arrangement, and but for magnetic metals and some other magnets set the film's thinning and inner displacements and each slab's far face, which DFT holds as they are. r²SCAN+rVV10 in our DFT code (PAW, 480 eV, dipole correction) relaxed up to 6 Å on each side of the interface, and the same atoms of each slab alone, for up to three pairs of endings. The values are those of the pair with the highest work of separation less the cost of its two cuts, which is the potential's less what the bare slabs gain in DFT.", "check_against_measurements": {"summary": "The works were compared with published values for 30 pairs. The 6 pairs of solid elements, whose values rest on estimated surface energies, were 0.27 J/m² off (root mean square), but the 24 of a metal on a carbide, nitride or boride, mostly measured as liquid drops and then raised by 28% (the median by which the solid metals' calculated surface energies exceed their liquids' measured surface tensions), were 1.3 J/m² too high on average, and their differences hardly beat predicting none (1.15 against 1.26 J/m²). The work functions of 41 faces, nearly all of elements, were 0.31 eV off, and 0.11 eV too low on average. Works between other compounds, and the distance, are unchecked. About a fifth of the library was added after this comparison: most of its magnets, ordered alloys and semimetals, every crystal of over 24 atoms, and those with Pr, Nd or a noble gas.", "properties": {"work of separation": {"bar": "missed, with an error in a change of 1.18 J/m², against a bar of 0.45 and 1.44 for predicting no change", "least_change_taken_as_resolved": "1.45 J/m²"}, "contact potential": {"bar": "missed, with an error in a change of 0.41 eV, against a bar of 0.30 and 0.82 for predicting no change", "least_change_taken_as_resolved": "0.45 eV"}}}, "known_limit": "Where our DFT code holds a lanthanide's 4f shell in the core, it uses pslibrary's PAW files with an added f projector. That projector was set by agreement with VASP, so a repeat in VASP isn't wholly independent.", "warnings": ["The 4f electrons of Tb are held in the core, as for a trivalent atom, by pslibrary's PAW files with an added f projector that was set by agreement with VASP.", "Nothing tests how far the two crystals would react in time, or whether this interface could be grown. Other faces, endings or oxygen contents can give very different values."], "caution": "Some of these results are doubtful; see the notes after them.", "substrate": {"formula": "Tb", "space_group": "P6_3/mmc", "lattice_lengths_A": [3.636, 3.636, 5.632], "face": "(10-10)", "cells_in_the_ending": 1, "outer_planes_before_relaxing": "Tb, Tb at 1.0 Å", "bare_work_function_eV": 3.43}, "film": {"formula": "HfMo2", "space_group": "Fd-3m", "lattice_lengths_A": [7.535, 7.535, 7.535], "face": "(100)", "cells_in_the_ending": 1, "outer_planes_before_relaxing": "Mo₂, Hf at 0.9 Å, Mo₂ at 1.9 Å, Hf at 2.8 Å", "on_the_relaxed_bare_face": "each element's outermost atom lies at a depth of 0.0 Å for Mo and 0.9 Å for Hf", "note": "The lattice lengths are the unstrained crystal's, and the bare levels the strained film's.", "bare_work_function_eV": 3.76}, "fit": "3 cells of HfMo₂(100) on 4 of Tb(10-10), with [001] along [1-210], in 81.9 Å² and 95 atoms; the film is strained by −0.3% and −3.5% in the plane and +2.1% along its normal", "values": {"work_of_separation_J_per_m2": 3.44, "shortest_distance_across_A": 2.67, "contact_potential_eV": 0.34}, "standard_errors": {}, "definitions": {"work_of_separation_J_per_m2": "The energy to part the interface into two relaxed slabs, with the film still strained.", "shortest_distance_across_A": "The shortest distance between an atom of the substrate and one of the film.", "contact_potential_eV": "The film's work function less the substrate's, on the bare faces that join."}, "search": ["the learned potential PET-MAD, with D3's dispersion, relaxed 30 placings of 3 pairs of endings, and has a work of separation of 3.42 J/m² for this one", "Tb ends, before relaxing and in one cell of its face, in Tb, Tb at 1.0 Å", "HfMo₂ ends, before relaxing and in one cell of its face, in Mo₂, Hf at 0.9 Å, Mo₂ at 1.9 Å, Hf at 2.8 Å", "the potential has no spin, and was given Y in place of Tb"], "other_endings": ["in the same DFT with HfMo₂ ending in Mo, Hf at 0.9 Å, Mo₂ at 1.9 Å, Hf at 2.8 Å (the cut goes through a plane of Mo₂, and leaves it partly filled, with Mo), which ranks 0.25 J/m² behind: contact potential +0.41 eV and work of separation 3.47 J/m², with a bare work function of 3.84 eV for HfMo₂ and Mo–Tb nearest across (its joined cell's furthest atom, of Mo, moved 1.53 Å; less sure, for a rearranged joined cell and a rearranged bare slab)", "in the same DFT with HfMo₂ ending in Hf, Mo₂ at 0.9 Å, Hf at 1.9 Å, Mo₂ at 2.8 Å, which ranks 0.26 J/m² behind: contact potential +0.42 eV and work of separation 3.15 J/m², with a bare work function of 3.85 eV for HfMo₂ and Mo–Tb nearest across (its joined cell's furthest atom, of Tb, moved 1.00 Å)"], "bonding": "shortest distance across 2.67 Å (Mo–Tb, the film's atom first); contacts within 1.17 times their covalent radii and 0.7 Å of both atoms' shortest: Mo–Tb 33.0 per nm² at 2.67–3.51 Å, Hf–Tb 8.5 per nm² at 3.12–3.56 Å", "structure": {"cell_A": [[-7.272, 0.0, 0.0], [-3.636, -11.264, 0.0], [0.0, 0.0, 38.4]], "symbols": "Tb Tb Tb Tb Tb Tb Tb Tb Tb Tb Tb Tb Tb Tb Tb Tb Tb Tb Tb Tb Tb Tb Tb Tb Tb Tb Tb Tb Tb Tb Tb Tb Hf Mo Mo Hf Mo Mo Hf Mo Mo Hf Mo Mo Hf Mo Mo Hf Mo Mo Hf Mo Mo Hf Mo Mo Hf Mo Mo Hf Mo Mo Hf Mo Mo Hf Mo Mo Hf Mo Mo Hf Mo Mo Hf Mo Mo Hf Mo Mo Hf Mo Mo Hf Mo Mo Hf Mo Mo Hf Mo Mo Hf Mo Mo", "substrate_atoms": 32, "positions_from_the_learned_potential_A": [[-5.47, -1.41, 7.02], [-7.29, -4.23, 8.1], [-3.64, -1.41, 10.08], [-5.46, -4.23, 11.15], [-5.41, -1.41, 13.6], [-7.44, -4.14, 14.52], [-2.48, -1.49, 16.37], [-5.03, -4.17, 16.97], [-1.83, -1.41, 7.02], [-3.65, -4.23, 8.1], [-7.28, -1.41, 10.08], [-1.82, -4.23, 11.15], [-1.84, -1.43, 13.06], [-3.56, -4.28, 14.13], [-6.34, -1.54, 18.1], [-2.02, -4.93, 18.0], [-5.47, -7.04, 7.02], [-7.29, -9.86, 8.1], [-3.64, -7.04, 10.08], [-5.46, -9.86, 11.15], [-5.5, -6.96, 13.23], [-7.13, -9.76, 14.22], [-3.7, -7.2, 16.17], [-5.58, -9.5, 17.95], [-9.11, -7.04, 7.02], [-3.65, -9.86, 8.1], [-7.28, -7.04, 10.08], [-9.09, -9.86, 11.15], [-9.09, -7.09, 13.28], [-3.81, -9.98, 14.21], [-7.26, -7.02, 16.66], [-9.05, -10.09, 16.69], [-7.71, -10.89, 31.38], [-4.97, -2.49, 30.63], [-6.83, -0.55, 30.63], [-2.26, -1.51, 29.65], [-5.0, -0.57, 28.71], [-6.81, -2.46, 28.71], [-4.09, -3.4, 27.79], [-8.64, -9.97, 26.82], [-3.18, -0.59, 26.82], [-5.91, -1.52, 25.87], [-5.0, -4.34, 24.91], [-3.18, -2.46, 24.91], [-7.73, -10.9, 23.97], [-5.01, -2.48, 23.02], [-6.83, -0.58, 23.03], [-2.3, -1.51, 22.09], [-5.05, -0.61, 21.14], [-6.86, -2.47, 21.12], [-4.13, -3.37, 20.17], [-8.65, -9.87, 19.3], [-3.37, -0.6, 19.17], [-7.71, -3.38, 31.38], [-8.61, -6.24, 30.63], [-3.2, -4.31, 30.63], [-5.9, -5.27, 29.65], [-8.64, -4.33, 28.71], [-3.17, -6.22, 28.71], [-7.72, -7.15, 27.79], [-1.36, -2.46, 26.82], [-6.82, -4.34, 26.82], [-2.27, -5.28, 25.87], [-8.64, -8.09, 24.91], [-6.82, -6.21, 24.91], [-7.73, -3.41, 23.96], [-8.62, -6.22, 22.99], [-3.17, -4.35, 22.98], [-5.88, -5.29, 22.06], [-8.6, -4.32, 21.06], [-3.13, -6.18, 21.04], [-7.66, -7.16, 20.14], [-1.61, -2.21, 19.27], [-6.7, -4.48, 19.24], [-4.07, -7.14, 31.38], [-4.97, -10.0, 30.63], [-6.83, -8.06, 30.63], [-9.54, -9.02, 29.65], [-5.0, -8.08, 28.71], [-6.81, -9.97, 28.71], [-4.09, -10.9, 27.79], [-5.0, -6.21, 26.82], [-3.18, -8.1, 26.82], [-5.91, -9.03, 25.87], [-1.36, -0.58, 24.91], [-10.45, -9.97, 24.91], [-4.08, -7.14, 23.95], [-5.01, -9.95, 23.01], [-6.81, -8.07, 23.0], [-9.54, -9.0, 22.05], [-4.96, -8.07, 21.05], [-6.8, -9.94, 21.13], [-4.09, -10.9, 20.31], [-4.92, -6.29, 19.03], [-3.02, -8.02, 19.07]], "relaxed_positions_A": [[-5.47, -1.41, 7.02], [-7.29, -4.23, 8.1], [-3.64, -1.41, 10.08], [-5.46, -4.23, 11.15], [-5.44, -1.41, 13.6], [-7.46, -4.14, 14.61], [-2.36, -1.43, 16.33], [-4.89, -4.01, 16.86], [-1.83, -1.41, 7.02], [-3.65, -4.23, 8.1], [-7.28, -1.41, 10.08], [-1.82, -4.23, 11.15], [-1.88, -1.4, 13.08], [-3.55, -4.3, 14.08], [-6.31, -1.52, 18.02], [-2.06, -5.03, 17.9], [-5.47, -7.04, 7.02], [-7.29, -9.86, 8.1], [-3.64, -7.04, 10.08], [-5.46, -9.86, 11.15], [-5.48, -6.92, 13.24], [-7.1, -9.72, 14.17], [-3.65, -7.16, 16.07], [-5.56, -9.47, 17.85], [-9.11, -7.04, 7.02], [-3.65, -9.86, 8.1], [-7.28, -7.04, 10.08], [-9.09, -9.86, 11.15], [-9.06, -7.08, 13.27], [-3.85, -9.91, 14.15], [-7.25, -7.04, 16.66], [-9.04, -10.14, 16.5], [-7.7, -10.93, 31.31], [-4.97, -2.53, 30.56], [-6.83, -0.59, 30.56], [-2.26, -1.56, 29.58], [-4.99, -0.61, 28.64], [-6.8, -2.51, 28.64], [-4.08, -3.44, 27.72], [-8.63, -10.01, 26.75], [-3.18, -0.63, 26.75], [-5.9, -1.56, 25.8], [-4.99, -4.38, 24.84], [-3.18, -2.5, 24.84], [-7.72, -10.94, 23.89], [-5.0, -2.51, 22.93], [-6.82, -0.62, 22.94], [-2.29, -1.56, 21.98], [-5.03, -0.64, 21.01], [-6.84, -2.5, 21.0], [-4.13, -3.43, 20.09], [-8.63, -9.92, 19.13], [-3.35, -0.64, 19.02], [-7.7, -3.42, 31.31], [-8.6, -6.29, 30.56], [-3.19, -4.35, 30.56], [-5.9, -5.31, 29.58], [-8.63, -4.37, 28.64], [-3.17, -6.26, 28.64], [-7.72, -7.19, 27.72], [-1.36, -2.5, 26.75], [-6.81, -4.38, 26.75], [-2.27, -5.32, 25.8], [-8.63, -8.13, 24.84], [-6.81, -6.26, 24.84], [-7.73, -3.45, 23.87], [-8.63, -6.25, 22.89], [-3.18, -4.39, 22.9], [-5.89, -5.35, 21.94], [-8.6, -4.35, 20.95], [-3.14, -6.24, 20.94], [-7.67, -7.22, 20.06], [-1.61, -2.38, 19.16], [-6.72, -4.56, 19.08], [-4.07, -7.18, 31.31], [-4.97, -10.04, 30.56], [-6.83, -8.1, 30.56], [-9.53, -9.07, 29.58], [-4.99, -8.12, 28.64], [-6.8, -10.02, 28.64], [-4.08, -10.95, 27.72], [-4.99, -6.26, 26.75], [-3.18, -8.14, 26.75], [-5.9, -9.07, 25.8], [-1.36, -0.62, 24.84], [-10.45, -10.01, 24.84], [-4.08, -7.19, 23.87], [-5.0, -10.0, 22.92], [-6.8, -8.12, 22.91], [-9.53, -9.05, 21.95], [-4.96, -8.14, 20.94], [-6.79, -10.0, 20.99], [-4.1, -10.96, 20.18], [-4.97, -6.28, 18.95], [-3.01, -8.05, 18.94]], "largest_force_eV_per_A": 0.052}, "notes_on_the_results": {"warnings": ["The joined cell has rearranged, moving an atom of Tb in Tb by 1.8 Å, and another search could end elsewhere.", "In the joined cell, through much of the slab of Tb, some distances between neighbours have changed by about 0.4 Å beyond any strain, so it may no longer have the structure that is named."]}, "run_times": ["structure search with the learned potential PET-MAD and D3 (95 atoms): 204 s on 16 vCPUs (AMD EPYC).", "r²SCAN+rVV10 relaxation of a slab in our DFT code, 7 runs (32 to 95 atoms): 19 to 1,083 s each on 16 vCPUs (AMD EPYC, Intel Xeon).", "r²SCAN+rVV10 single point of a slab in our DFT code, 7 runs (32 to 95 atoms): 24 to 1,079 s each on 16 vCPUs (AMD EPYC, Intel Xeon)."]}